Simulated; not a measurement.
{"formula": "Cu[B(OH)4]Cl", "space_group": "P4/n", "property": "orbital make-up of the electronic states", "method": {"name": "r²SCAN+U (U = 3 eV on Cu), with Löwdin's projections of the states", "program": "our DFT code", "known_error": "In our tests on eleven compounds of Cr to Ni, VASP's U, which acts on other orbitals than our DFT code's, gave the d states 1 to 9 points more of the valence edge, in one made the lowest empty state another band's, and moved the d states' centre up by up to 0.4 eV and the anion's p down by up to 0.6 in the five where those were compared, while another choice of orbitals often changes a share by 10 to 60% of itself."}, "notes": ["Our DFT code projects the states on free atoms' orbitals, made orthogonal by Löwdin's method, and our own script averages over energy, so counts and shares are approximate.", "A shell's centre is the mean energy of the middle 80% of its filled states, over all its element's atoms, and its marks are the means around their 10% and 90% points. Its count includes its share of the bonds, so a formally empty shell has one too.", "What a shell has below the lowest energy that is counted, as in the 2s bands of N, O and F, is left out, so its count can be short.", "Energies are from the valence-band top, and states are counted down to −12 eV. A shell may have gaps between its marks, so its centre is a mean and needn't be a level. Weight in a distant band can pull a mark far out, and the centre too.", "The U lowers the filled states of the shell that it acts on and raises the empty ones, so these figures depend on its size.", "The shares of the highest filled and the lowest empty state are means over any states that are degenerate with them. Those within 0.3 eV can differ, since a flatter band nearby can outweigh that state.", "The rest of the states lies in shells that aren't named, such as most elements' outer s, or in no orbital, as between the atoms. Most metals' empty p shells aren't projected on, so their neighbours' counts and shares take in part of that weight.", "The remaining notes are on the crystal's structure and ground state.", "In our tests on ten oxides and oxychlorides of divalent Cu, the gap in r²SCAN with a U missed measured ones by 0.4 eV on average, and was from 1.0 too narrow to 0.4 too wide.", "r²SCAN+U can choose the wrong magnetic order, or give one to a crystal that really has none."], "caution": "The crystal's structure or ground state is in some doubt; see the notes after the results.", "values": {"filled_shells": {"Cu 3d": {"electrons_per_atom": 9.2, "centre_eV": -3.39, "lower_mark_eV": -5.6, "upper_mark_eV": -1.5}, "H 1s": {"electrons_per_atom": 0.4, "centre_eV": -6.69, "lower_mark_eV": -8.5, "upper_mark_eV": -2.9}, "B 2p": {"electrons_per_atom": 1.0, "centre_eV": -6.46, "lower_mark_eV": -7.7, "upper_mark_eV": -3.1}, "O 2p": {"electrons_per_atom": 5.0, "centre_eV": -4.17, "lower_mark_eV": -7.9, "upper_mark_eV": -1.1}, "Cl 3p": {"electrons_per_atom": 5.7, "centre_eV": -1.06, "lower_mark_eV": -2.7, "upper_mark_eV": -0.4}}, "shares_within_0.3_eV_of_the_valence_band_top_percent": {"Cl 3p": 56, "Cu 3d": 24, "O 2p": 18, "the rest": 2}, "shares_within_0.3_eV_of_the_conduction_band_bottom_percent": {"Cu 3d": 72, "O 2p": 21, "B 2p": 1, "the rest": 6}, "shares_of_the_highest_filled_state_percent": {"Cl 3p": 57, "Cu 3d": 25, "O 2p": 16, "the rest": 2}, "shares_of_the_lowest_empty_state_percent": {"Cu 3d": 73, "O 2p": 20, "B 2p": 1, "the rest": 5}}, "structure": {"origin_choice": 2, "cell": {"a": 6.151, "c": 5.623}, "sites": [["Cu", "2c", 0.25, 0.25, 0.1257], ["H", "8g", 0.0665, 0.5936, 0.2467], ["B", "2a", 0.25, 0.75, 0], ["O", "8g", 0.0634, 0.8047, 0.8487], ["Cl", "2c", 0.25, 0.25, 0.6442]], "relaxed_in": "r²SCAN+U (U = 3 eV on Cu)", "starting_structure": "a measured one from the Crystallography Open Database"}, "ground_state": {"method": "r²SCAN+U", "program": "our DFT code", "energy_above_hull_meV_per_atom": 1, "magnetic_order": "antiferromagnetic"}, "notes_on_the_results": {"notes": ["The remaining notes are on the crystal's structure and ground state.", "The electrons with a U may settle in several states, and this is the lowest that a search found in this cell."]}, "run_times": {"this_property": ["Our DFT code, r²SCAN+U single point with density of states (44 atoms, 4×4×4 k-mesh, 9×9×9 k-mesh for the density of states, spin-polarised): 11 min on 16 vCPUs (AMD EPYC)."]}}